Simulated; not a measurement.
{"material": "amorphous SiO₂/largely crystalline HfO₂ with an oxide layer of 75% Zr and 25% Ga", "family": "dipole layers between amorphous silica and largely crystalline hafnia", "design": {"dopant": "Ga", "codopant": "Zr", "share": 75}, "added_cations_1e14_per_cm2": {"Ga": 1.81, "Zr": 5.44}, "method": "Learned potentials made this structure. NEP89 quenched the two films, and PET-MAD relaxed them, and then, with every mass set to 25 u, melted the middle of the stack at 5000 K, held it at 3200 K for 4.5 ps, cooled it to 1400 K in 9 ps and then to 100 K, and relaxed it. r²SCAN at 500 eV (PAW, Γ point, dipole correction) then relaxed it for up to 12 steps, towards 0.12 eV/Å. Atoms tagged 0 stayed where the potentials put them, and those tagged 2 moved as one body. The undoped stacks' and crystalline oxides' values were calculated beforehand in the DFT code, with the same PAW files. A threshold shift is the vacuum step of a blank, which is the same stack with a layer of HfO₂, less this stack's.", "check_against_measurements": "This method missed its check: for six elements, differences between mean shifts were 0.32 V off, where 0.25 was allowed and predicting no change gives 0.44. That supports a large change's direction, and not its size. The other quantities are unchecked. No measured shift was compared for Ga. No measured shift was compared for Zr.", "limits": "There is no silicon channel, gate metal or fixed charge, and the layer was put at the interface by hand. The potentials have no explicit long-range electrostatics. PET-MAD's energies favour large dipoles more than r²SCAN's do, so it probably exaggerates differences between layers. The slab's free faces can set its gap. The melt's height is fixed by an assumed volume for each oxide, which the added thickness mostly repeats.", "note": "This is one small glass. Its step scatters from glass to glass by 0.6 to 1.2 V, depending on the layer, so only the mean of many is a prediction. A state's shares are as the DFT code divides it among the atoms, and another division would give other shares.", "zero_of_the_shifts": "The blank only adds HfO₂ to HfO₂, which should shift nothing, yet its vacuum step lies 0.26 ± 0.05 V from that of the stack with no layer, for an unknown cause. So the zero of these shifts is unsure by about that much, and those from the blank were mostly more negative than the measured ones. This layer's mean shift is negative from the blank and positive from the stack with no layer, so the calculation doesn't show which way it moves a threshold.", "threshold_shift_of_all_cells_V": {"mean": -0.152, "standard_error": 0.068, "cells": 128, "mean_from_the_stack_with_no_layer": 0.113}, "r2SCAN": {"vacuum_step_hafnia_less_silica_eV": -2.546, "slab_gap_eV": 3.949, "highest_filled_state_shares": {"O": 0.95, "Si": 0.01, "Hf": 0.01, "Ga": 0.0, "Zr": 0.02}, "lowest_empty_state_shares": {"O": 0.39, "Si": 0.0, "Hf": 0.6, "Ga": 0.0, "Zr": 0.01}, "threshold_shift_V": 0.865, "largest_force_left_eV_per_angstrom": 0.08, "dopants": {"Ga": {"effective_coordination_number": 3.43, "oxygen_bond_angstrom": 1.806, "share_of_its_oxygens_on_Si": 0.71, "share_of_its_oxygens_on_Hf": 0.29}, "Zr": {"effective_coordination_number": 5.11, "oxygen_bond_angstrom": 2.074, "share_of_its_oxygens_on_Si": 0.38, "share_of_its_oxygens_on_Hf": 0.58}}, "Si_O_Si_bridges": 40, "oxygens_on_one_Si": 16, "O_O_bonds": 0}, "structure_from_the_learned_potentials": {"cell_angstrom": [10.5, 10.5, 29.0], "elements": "O O Si O O Si O Si Si O O O Si O O O O O O O O O O Si O O O O O Si Si O Si Si O O O O Si O O O O Si Si O Si Si Si O O Si Si O Si O O O Si O O O Si O Si O O Si O O O Si O O Hf O O O Hf O Hf O O O O O O Hf O O Hf O O O O O Hf O Hf O Hf O Hf O Hf Hf O Hf Hf Hf O Hf O O Hf O O Hf O Hf O Hf O O O O O O O O Hf Hf O Hf O O O O Hf O Hf O O O O O Ga Ga O O O O O O Zr O Zr O O O Zr Zr O O Zr O Zr", "tags": "10111001000001111011110001100110010111100010001010000010110100100001101012122121121112211211112112221122221222212121212211221221111211122221121211111111111111111111111", "positions_angstrom": [[6.549, 7.323, 10.983], [4.267, 9.809, 8.716], [2.289, 2.678, 10.419], [5.253, 7.904, 16.638], [1.079, 2.852, 11.489], [1.011, 0.326, 6.669], [6.202, 9.382, 6.796], [8.267, 0.342, 11.908], [4.406, 6.244, 7.138], [1.91, 1.123, 5.568], [3.037, 5.492, 7.528], [6.726, 3.792, 5.108], [10.164, 8.204, 6.556], [1.195, 6.702, 9.9], [9.732, 1.081, 11.843], [1.752, 7.406, 12.413], [8.918, 3.504, 11.266], [7.624, 4.59, 7.526], [2.28, 9.063, 10.311], [8.035, 0.026, 13.458], [5.55, 9.622, 18.481], [2.511, 1.141, 9.952], [8.337, 10.475, 7.786], [10.288, 6.881, 9.098], [7.386, 8.302, 8.835], [1.923, 3.774, 9.262], [8.21, 9.444, 11.083], [5.408, 3.419, 7.39], [9.9, 5.67, 8.092], [2.248, 7.52, 10.858], [10.406, 4.122, 14.848], [10.489, 1.35, 7.374], [3.357, 1.663, 6.094], [4.167, 5.251, 15.198], [8.288, 2.269, 6.455], [3.689, 3.041, 11.11], [5.419, 5.287, 12.01], [3.568, 4.31, 14.02], [7.826, 8.048, 10.351], [9.252, 4.658, 5.604], [2.946, 2.609, 7.375], [0.332, 9.541, 5.943], [3.762, 6.902, 10.687], [2.288, 4.052, 7.704], [7.985, 3.82, 6.136], [8.599, 2.178, 9.09], [7.797, 2.744, 10.365], [4.647, 9.438, 7.175], [2.752, 10.2, 9.267], [0.233, 6.815, 5.921], [1.908, 10.267, 7.893], [6.268, 4.406, 8.379], [8.918, 1.454, 7.693], [4.84, 5.424, 5.772], [5.253, 1.148, 15.149], [10.433, 8.205, 8.17], [4.401, 0.98, 16.561], [6.615, 3.734, 9.814], [7.622, 9.087, 7.45], [9.138, 7.089, 10.239], [4.16, 0.255, 6.322], [5.475, 5.844, 8.346], [10.086, 2.657, 12.05], [4.175, 7.852, 6.928], [10.364, 5.351, 6.56], [8.543, 8.26, 6.397], [1.026, 4.237, 6.702], [5.142, 6.815, 11.595], [4.828, 7.781, 12.843], [4.233, 2.712, 5.178], [7.244, 1.464, 11.23], [5.255, 3.833, 5.793], [0.332, 0.793, 20.186], [6.708, 0.774, 23.832], [6.956, 2.546, 19.747], [6.711, 4.274, 23.841], [1.456, 0.772, 23.832], [8.136, 0.598, 19.563], [2.752, 9.515, 23.463], [8.149, 7.861, 19.578], [7.092, 6.041, 19.74], [9.478, 2.522, 22.072], [5.541, 2.559, 18.379], [0.285, 2.569, 18.266], [1.467, 1.007, 16.225], [9.149, 7.774, 23.884], [6.756, 6.021, 21.88], [4.29, 4.282, 18.54], [5.658, 4.313, 20.21], [6.752, 9.524, 21.874], [1.77, 6.029, 19.775], [0.205, 9.633, 18.195], [3.983, 4.234, 16.477], [5.641, 7.691, 20.221], [6.757, 2.531, 21.878], [7.174, 7.91, 14.722], [9.585, 4.256, 18.43], [1.504, 6.018, 21.88], [2.754, 2.518, 23.466], [6.708, 7.775, 23.833], [6.959, 9.474, 19.845], [3.231, 6.075, 18.327], [8.004, 9.521, 23.458], [4.224, 9.517, 22.072], [0.09, 0.772, 22.358], [8.005, 2.52, 23.462], [5.67, 0.862, 20.28], [8.005, 6.021, 23.465], [2.753, 6.016, 23.467], [0.09, 7.771, 22.359], [3.898, 7.768, 23.89], [4.368, 0.824, 18.564], [3.902, 4.267, 23.892], [8.225, 2.599, 18.024], [5.339, 7.769, 22.362], [0.357, 7.748, 20.063], [4.227, 6.019, 22.079], [9.667, 0.903, 18.3], [1.456, 7.768, 23.835], [0.093, 4.272, 22.362], [2.875, 7.871, 20.029], [1.66, 9.517, 19.767], [9.149, 0.769, 23.883], [9.476, 9.522, 22.067], [5.732, 5.676, 15.203], [3.897, 0.763, 23.885], [1.507, 2.528, 21.879], [2.951, 9.463, 18.005], [0.336, 4.223, 20.22], [2.856, 0.735, 19.937], [6.924, 6.822, 16.391], [5.344, 4.271, 22.366], [5.795, 5.984, 18.202], [1.697, 2.529, 19.768], [0.408, 5.792, 18.268], [4.229, 2.521, 22.079], [1.503, 9.519, 21.876], [9.152, 4.269, 23.886], [5.338, 0.769, 22.36], [8.366, 5.921, 17.847], [9.875, 7.58, 18.074], [1.46, 4.271, 23.84], [0.824, 7.709, 16.614], [9.477, 6.021, 22.076], [3.01, 2.56, 18.126], [8.904, 0.61, 16.366], [8.108, 2.314, 16.115], [4.226, 4.054, 12.407], [1.292, 3.674, 15.504], [0.066, 5.691, 14.453], [6.536, 2.129, 15.308], [8.188, 4.297, 19.91], [2.784, 9.022, 14.849], [2.878, 4.24, 20.019], [4.363, 7.775, 18.546], [8.415, 8.332, 16.879], [1.653, 9.578, 16.357], [10.441, 8.885, 14.581], [5.619, 10.162, 14.678], [9.218, 3.831, 15.987], [1.298, 7.269, 14.356], [4.754, 8.374, 14.665], [3.24, 6.591, 15.106], [10.023, 3.152, 13.593], [2.809, 2.478, 15.852], [4.043, 1.842, 14.327], [8.562, 9.39, 14.999]]}, "structure_after_r2SCAN": {"cell_angstrom": [10.5, 10.5, 29.0], "elements": "O O Si O O Si O Si Si O O O Si O O O O O O O O O O Si O O O O O Si Si O Si Si O O O O Si O O O O Si Si O Si Si Si O O Si Si O Si O O O Si O O O Si O Si O O Si O O O Si O O Hf O O O Hf O Hf O O O O O O Hf O O Hf O O O O O Hf O Hf O Hf O Hf O Hf Hf O Hf Hf Hf O Hf O O Hf O O Hf O Hf O Hf O O O O O O O O Hf Hf O Hf O O O O Hf O Hf O O O O O Ga Ga O O O O O O Zr O Zr O O O Zr Zr O O Zr O Zr", "tags": "10111001000001111011110001100110010111100010001010000010110100100001101012122121121112211211112112221122221222212121212211221221111211122221121211111111111111111111111", "positions_angstrom": [[6.541, 7.485, 11.04], [4.267, 9.809, 8.716], [2.289, 2.693, 10.411], [5.092, 8.032, 16.596], [1.089, 2.863, 11.497], [1.011, 0.326, 6.669], [6.202, 9.382, 6.796], [8.254, 0.389, 11.879], [4.406, 6.244, 7.138], [1.91, 1.123, 5.568], [3.037, 5.492, 7.528], [6.726, 3.792, 5.108], [10.164, 8.204, 6.556], [1.201, 6.7, 9.887], [9.716, 1.126, 11.886], [1.704, 7.448, 12.382], [8.928, 3.539, 11.231], [7.624, 4.59, 7.526], [2.27, 9.086, 10.307], [7.914, 0.08, 13.413], [5.408, 9.736, 18.447], [2.532, 1.157, 9.957], [8.337, 10.475, 7.786], [10.288, 6.881, 9.098], [7.386, 8.302, 8.835], [1.9, 3.774, 9.254], [8.283, 9.503, 11.041], [5.408, 3.419, 7.39], [9.9, 5.67, 8.092], [2.234, 7.544, 10.833], [10.274, 4.232, 14.808], [10.489, 1.35, 7.374], [3.357, 1.663, 6.094], [4.01, 5.357, 15.13], [8.288, 2.269, 6.455], [3.691, 3.103, 11.079], [5.47, 5.378, 11.963], [3.458, 4.514, 13.87], [7.849, 8.099, 10.347], [9.252, 4.658, 5.604], [2.946, 2.609, 7.375], [0.332, 9.541, 5.943], [3.749, 6.926, 10.675], [2.288, 4.052, 7.704], [7.985, 3.82, 6.136], [8.599, 2.178, 9.09], [7.799, 2.772, 10.345], [4.647, 9.438, 7.175], [2.756, 10.217, 9.26], [0.233, 6.815, 5.921], [1.908, 10.267, 7.893], [6.268, 4.406, 8.379], [8.918, 1.454, 7.693], [4.84, 5.424, 5.772], [5.046, 1.278, 15.112], [10.433, 8.205, 8.17], [4.238, 1.056, 16.542], [6.608, 3.752, 9.818], [7.622, 9.087, 7.45], [9.139, 7.106, 10.245], [4.16, 0.255, 6.322], [5.475, 5.844, 8.346], [10.084, 2.704, 12.034], [4.175, 7.852, 6.928], [10.364, 5.351, 6.56], [8.543, 8.26, 6.397], [1.026, 4.237, 6.702], [5.136, 6.904, 11.58], [4.72, 7.839, 12.828], [4.233, 2.712, 5.178], [7.236, 1.503, 11.211], [5.255, 3.833, 5.793], [0.185, 0.923, 20.127], [6.575, 0.901, 23.783], [6.814, 2.662, 19.684], [6.578, 4.4, 23.793], [1.324, 0.899, 23.783], [7.996, 0.707, 19.463], [2.62, 9.641, 23.414], [8.001, 7.977, 19.542], [6.937, 6.155, 19.692], [9.346, 2.648, 22.024], [5.392, 2.676, 18.335], [0.132, 2.709, 18.229], [1.231, 1.1, 16.304], [9.017, 7.9, 23.835], [6.624, 6.147, 21.831], [4.142, 4.411, 18.477], [5.51, 4.445, 20.154], [6.62, 9.65, 21.826], [1.628, 6.149, 19.728], [0.032, 9.737, 18.162], [3.816, 4.333, 16.408], [5.496, 7.811, 20.177], [6.624, 2.657, 21.829], [6.997, 8.054, 14.707], [9.427, 4.382, 18.386], [1.372, 6.145, 21.831], [2.622, 2.644, 23.417], [6.576, 7.902, 23.784], [6.826, 9.594, 19.795], [3.078, 6.196, 18.283], [7.872, 9.647, 23.409], [4.092, 9.643, 22.024], [-0.042, 0.898, 22.309], [7.873, 2.646, 23.413], [5.537, 0.982, 20.234], [7.872, 6.147, 23.416], [2.621, 6.142, 23.418], [-0.043, 7.897, 22.31], [3.766, 7.894, 23.841], [4.224, 0.934, 18.538], [3.77, 4.393, 23.843], [8.067, 2.732, 17.958], [5.206, 7.895, 22.313], [0.212, 7.874, 20.031], [4.095, 6.145, 22.03], [9.542, 1.03, 18.203], [1.324, 7.894, 23.786], [-0.039, 4.398, 22.314], [2.729, 7.994, 19.993], [1.512, 9.638, 19.716], [9.017, 0.895, 23.834], [9.344, 9.649, 22.018], [5.574, 5.796, 15.179], [3.765, 0.889, 23.836], [1.375, 2.654, 21.83], [2.79, 9.573, 17.973], [0.195, 4.347, 20.182], [2.712, 0.853, 19.907], [6.763, 6.936, 16.348], [5.211, 4.397, 22.317], [5.639, 6.111, 18.154], [1.542, 2.653, 19.724], [0.248, 5.91, 18.248], [4.097, 2.647, 22.03], [1.37, 9.645, 21.827], [9.02, 4.396, 23.837], [5.206, 0.895, 22.311], [8.205, 6.032, 17.811], [9.724, 7.696, 18.039], [1.328, 4.397, 23.792], [0.677, 7.806, 16.601], [9.345, 6.147, 22.027], [2.861, 2.673, 18.099], [8.714, 0.729, 16.305], [7.928, 2.435, 16.048], [4.212, 4.198, 12.312], [1.145, 3.824, 15.528], [-0.084, 5.798, 14.403], [6.335, 2.252, 15.279], [8.039, 4.41, 19.874], [2.622, 9.133, 14.807], [2.737, 4.36, 19.966], [4.209, 7.9, 18.496], [8.268, 8.44, 16.846], [1.478, 9.658, 16.305], [10.324, 8.986, 14.57], [5.399, 10.314, 14.571], [9.052, 3.941, 15.911], [1.179, 7.356, 14.294], [4.602, 8.495, 14.62], [3.085, 6.703, 15.101], [9.988, 3.224, 13.568], [2.591, 2.559, 15.905], [3.803, 1.999, 14.359], [8.436, 9.49, 14.97]]}, "run_times": ["melt and quench of 2 cells with the learned potential PET-MAD, 64 runs (167 atoms): 3,161 to 8,061 s each on 4 vCPUs (AMD EPYC).", "r²SCAN relaxation, 128 runs (167 atoms): 102 to 1,540 s each on 16 vCPUs (AMD EPYC, Intel Xeon).", "HSE06 single point, 4 runs (167 atoms): 429 to 644 s each on 16 vCPUs (AMD EPYC)."]}